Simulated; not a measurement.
{"formula": "Hf2ZnAl2", "space_group": "C2/m", "property": "optical response and colour of a metal", "method": {"name": "r²SCAN", "program": "dft", "known_error": "In our tests on 21 metals, its reflectance near 633 nm missed the measured one by 4 percentage points in the median, but by 19 to 28 in copper, TiN and AuAl₂, and in an earlier test by 38 in VN."}, "notes": ["The spectrum is that of independent particles, without local fields or spin–orbit coupling. The free electrons' damping isn't calculated, but taken as 0.1 eV. The transitions between bands are smeared by 0.1 eV, and their lifetimes, which would smooth peaks and dips, are left out.", "A reflectance is a flat surface's at normal incidence, and the colour is that of its mirror reflection in daylight. They and ε are means over polarisations. The film is free-standing and has that mean ε, and the sunlight is AM1.5G. The sphere is far smaller than the wavelength, and a value for a range is a mean over photon energy.", "The lowest plasmon is taken as the first energy at which ε₁ rises through zero with an ε₂ under 2, or under 5 if that zero is sharp. The strongest peak of energy loss can lie far higher. Over 8 eV ε₁ often grazes zero, so the plasmon can be many eV wide, and another zero could have counted. Its energy hasn't been tested against measurement."], "caution": "The crystal's structure or ground state is in some doubt; see the notes after the results.", "structure": {"cell": {"a": 10.017, "b": 4.083, "c": 9.684, "beta": 115.45}, "sites": [["Hf", "4i", 0.0036, 0, 0.3274], ["Hf", "4i", 0.1803, 0, 0.1001], ["Zn", "4i", 0.2851, 0, 0.6704], ["Al", "4i", 0.3557, 0, 0.4338], ["Al", "4i", 0.4663, 0, 0.1135]], "relaxed_in": "r²SCAN", "starting_structure": "a calculated one from the Alexandria database"}, "values": {"unscreened_plasma_energy_of_free_electrons_eV": 3.09, "least_unscreened_plasma_energy_over_polarisations_eV": 2.52, "polarisation_of_plasmon_and_onset": "in the direction in which the crystal conducts best", "lowest_plasmon_eV": 15.99, "interband_onset_eV": null, "reflectance_percent": {"450 nm": 44, "550 nm": 50, "633 nm": 51, "650 nm": 52}, "permittivity_at_633_nm": {"ε1": 1.4, "ε2": 19}, "interband_ε2": {"0.5 eV": 61, "0.75 eV": 37, "1 eV": 27, "1.25 eV": 25, "1.5 eV": 21, "2 eV": 18, "3 eV": 13, "5 eV": 13}, "colour_CIELAB": {"L*": 76, "a*": -1, "b*": 6, "C*": 6}, "sunlight_absorbed_by_an_opaque_piece_percent": 46, "daylight_through_a_10_nm_film_percent": 26, "width_of_hyperbolic_range_eV": 0.0, "absorption_of_a_small_sphere_in_water_um2_per_um3": {"400 to 700 nm": 16, "700 to 1350 nm": 5.8}, "mean_interband_ε2_from_800_to_2500_nm": 31}, "ground_state": {"method": "r²SCAN", "program": "dft", "energy_above_hull_meV_per_atom": 71, "magnetic_order": "none"}, "notes_on_the_results": {"notes": ["The free electrons' plasma energy is 3.09 eV (3.7 nearly perpendicular to the ab plane, 2.9 at 7° from a and 2.5 along b). The plasmon is given for light polarised in the direction in which the crystal conducts best. That polarisation's ε₁ first rises through zero at 1.53 eV, but with an ε₂ of 19 that is too damped to count as a plasmon. The lowest zero that is sharp, or has little loss, is the plasmon at 15.99 eV.", "For light polarised in the direction in which the crystal conducts best, the ε₂ of the transitions between bands is already over 1 at 0.3 eV, the lowest energy that is looked at, so no onset is given. A clear window, in which it stays under 1 just above the plasmon, is looked for only where the plasmon lies under 5 eV.", "At 633 nm, by axis, ε is −0.73 + 17i at 39° from c, 0.85 + 19i at 14° from a and 4.1 + 21i along b. Depending on the polarisation, the reflectance runs from 48 to 54%, a contrast of 6 points.", "The absorption of a small sphere of it in water has no strong, clear peak between 0.5 and 5 eV, but rises to 39 μm² per μm³ by 5 eV. The sphere's plasmon needs ε₁ near −3.5 and a small ε₂.", "From 0.54 eV to 1.63 eV, ε₁ is negative for one polarisation and positive for another, and that is the widest of several such stretches. But to count as hyperbolic it has to be larger in size than ε₂ in both, and no such range is 0.05 eV wide. Within that stretch it comes nearest at 1.04 eV, where ε is −15 + 22i along c and 14 + 29i along b.", "The remaining notes are on the crystal's structure and ground state.", "The crystal's relaxation moved far from the starting structure."]}, "run_times": {"this_property": ["r²SCAN single point with independent-particle optics (10 atoms, 384 k-points, 192-point k-mesh for the optics, 144 bands, k·p interpolation between the k-points): 41 s on 16 vCPUs (AMD EPYC)."]}}